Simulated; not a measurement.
{"formula": "Ca2Cu4ZnSi3", "space_group": "P-4m2", "property": "plasma frequency and Fermi velocity", "method": {"name": "r²SCAN", "program": "The DFT code and BoltzTraP2 26.3.1", "known_error": "In our tests on 28 metals, its plasma frequencies missed the measured ones by 13% in the median and were mostly too high, most of all in the magnets Fe and FeSn, at 1.7 and 2.6 times the measured."}, "notes": ["BoltzTraP2 interpolated the bands from 780 irreducible k-points. The sums over the Fermi surface are at 300 K, without spin–orbit coupling. The plasma frequency is Drude's, unscreened. All electrons are taken to have one mean free path λ, which isn't calculated. Correlations that make electrons heavier are left out."], "structure": {"cell": {"a": 4.058, "c": 9.858}, "sites": [["Ca", "2g", 0, 0.5, 0.2449], ["Cu", "1a", 0, 0, 0], ["Cu", "1b", 0.5, 0.5, 0], ["Cu", "2g", 0, 0.5, 0.634], ["Zn", "1c", 0.5, 0.5, 0.5], ["Si", "1d", 0, 0, 0.5], ["Si", "2g", 0, 0.5, 0.8711]], "relaxed_in": "r²SCAN", "starting_structure": "a calculated one from the Alexandria database"}, "values": {"plasma_frequency_eV": 5.6, "rms_fermi_velocity_1e5_m_per_s": 7.06, "resistivity_times_mean_free_path_1e-16_ohm_m2": 12.1, "lowest_plasma_frequency_eV": 5.39, "highest_plasma_frequency_eV": 5.7, "resistivity_times_mean_free_path_along_best_axis_1e-16_ohm_m2": 11.0, "resistivity_times_mean_free_path_along_worst_axis_1e-16_ohm_m2": 14.8}, "ground_state": {"method": "r²SCAN", "program": "dft", "energy_above_hull_meV_per_atom": 26, "magnetic_order": "none"}, "notes_on_the_results": {"notes": ["The plasma frequency is 5.70 eV in the ab plane and 5.39 along c, with a root mean square of 5.60. On their own k-mesh, these sums have 0.39 states per eV and atom at the Fermi level.", "The resistivity times λ is 11.0 × 10⁻¹⁶ Ω m² in the ab plane and 14.8 along c, with a harmonic mean of 12.1."]}, "run_times": {"this_property": ["r²SCAN single point with band energies (10 atoms, 294 k-points, bands at 56 k-points): 28 s on 4 vCPUs (AMD EPYC).", "r²SCAN single point with band energies, 6 runs (10 atoms, 294 k-points): from 12 s (bands at 135 k-points) to 28 s (bands at 780 k-points) on 16 vCPUs (AMD EPYC), summing to 2.0 min.", "BoltzTraP2, band interpolation and Boltzmann transport, 4 runs (10 atoms, 6 bands): from 10 s (135 irreducible k-points) to 13 s (780 irreducible k-points) on 4 vCPUs (AMD EPYC), summing to 45 s.", "Together these used 37 vCPU-minutes."]}}